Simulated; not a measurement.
{"formula": "Ca4Ni", "space_group": "Ibam", "property": "plasma frequency and Fermi velocity", "method": {"name": "r²SCAN", "program": "The DFT code and BoltzTraP2 26.3.1", "known_error": "In our tests on 28 metals, its plasma frequencies missed the measured ones by 13% in the median and were mostly too high, most of all in the magnets Fe and FeSn, at 1.7 and 2.6 times the measured."}, "notes": ["BoltzTraP2 interpolated the bands from 2226 irreducible k-points. The sums over the Fermi surface are at 300 K, without spin–orbit coupling. The plasma frequency is Drude's, unscreened. All electrons are taken to have one mean free path λ, which isn't calculated. Correlations that make electrons heavier are left out.", "These are the figures of the magnetic order that is given, and can change much with that order."], "caution": "The crystal's structure or ground state is in some doubt; see the notes after the results.", "values": {"plasma_frequency_eV": 2.83, "rms_fermi_velocity_1e5_m_per_s": 3.78, "resistivity_times_mean_free_path_1e-16_ohm_m2": 24.9, "lowest_plasma_frequency_eV": 2.69, "highest_plasma_frequency_eV": 3.06, "resistivity_times_mean_free_path_along_best_axis_1e-16_ohm_m2": 22.1, "resistivity_times_mean_free_path_along_worst_axis_1e-16_ohm_m2": 28.3, "spin_polarisation_of_current_percent": 5}, "structure": {"cell": {"a": 7.225, "b": 14.537, "c": 6.425}, "sites": [["Ca", "8j", 0.1495, 0.1653, 0], ["Ca", "8j", 0.1965, 0.427, 0], ["Ni", "4a", 0, 0, 0.25]], "relaxed_in": "r²SCAN", "starting_structure": "a calculated one from the Alexandria database"}, "ground_state": {"method": "r²SCAN", "program": "dft", "energy_above_hull_meV_per_atom": 69, "magnetic_order": "ferrimagnetic", "kind_of_order_is_decided_in_this_method": false}, "notes_on_the_results": {"notes": ["The plasma frequency is 3.06 eV along a, 2.74 along c and 2.69 along b, with a root mean square of 2.83.", "The resistivity times λ is 22.1 × 10⁻¹⁶ Ω m² along a, 25.1 along c and 28.3 along b, with a harmonic mean of 24.9.", "The mean plasma frequency is 2.05 eV for the majority spin and 1.96 eV for the minority spin, which add in squares. In these sums the two spins have 0.41 and 0.32 states per eV and atom, with root-mean-square velocities of 3.65 and 3.95 × 10⁵ m/s. With one relaxation time, the current's spin polarisation is 5%, in favour of the majority spin.", "The remaining notes are on the crystal's structure and ground state.", "Another structure of this formula, one from Alexandria in space group Pm-3m, lies 21 meV per atom below the crystal.", "The magnetic order is undecided, since the lowest states are too close to rank with confidence. DFT often gives a metal weak moments that the real one lacks, so this one's may not be real."]}, "run_times": {"this_property": ["r²SCAN single point with band energies, 11 runs (10 atoms, 256 k-points, spin-polarised): from 31 s (bands at 48 k-points) to 90 s (bands at 724 k-points) on 16 vCPUs (AMD EPYC), summing to 11 min.", "BoltzTraP2, band interpolation and Boltzmann transport, 5 runs (10 atoms, 15 bands): from 5 s (48 irreducible k-points) to 33 s (2,226 irreducible k-points) on 4 vCPUs (AMD EPYC), summing to 57 s.", "Together these used 2.9 vCPU-hours."]}}